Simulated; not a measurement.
{"formula": "TaNiGa", "space_group": "F-43m", "property": "refractive index and optical absorption", "method": {"name": "r²SCAN by independent particles, moved to HSE06's gap, without excitons, local fields, phonons or spin–orbit coupling", "program": "dft", "known_error": "In our tests on 54 crystals with direct gaps over 1.2 eV, it missed the refractive index measured below the gap by 3% on average, while Abbe numbers were about a quarter too high, and absorption near the edge was often only half the measured."}, "notes": ["The onsets share the error of HSE06's gap. In our tests on eight compounds of Cr, Fe, Co or Ni without moments, HSE06's gap was always wider than the measured one, by 0.5 to 2.3 eV, about as much as it lay above plain r²SCAN's.", "The remaining notes are on the crystal's structure and ground state.", "In an intermetallic compound, boride, carbide or silicide of a transition metal, the gap in r²SCAN can be too wide as well as too narrow.", "With spin–orbit coupling a gap in r²SCAN is usually too narrow, so it needn't be nearer the real one than the gap without."], "caution": "Some of these results are doubtful; see the notes after them.", "structure": {"cell": {"a": 5.699}, "sites": [["Ta", "4a", 0, 0, 0], ["Ni", "4c", 0.25, 0.25, 0.25], ["Ga", "4b", 0.5, 0.5, 0.5]], "relaxed_in": "r²SCAN", "starting_structure": "a calculated one from the Alexandria database"}, "values": {"refractive_index_at_long_wavelengths": 5.08, "electronic_permittivity": 25.8, "refractive_index_at_589_nm": 5.7, "abbe_number": null, "onset_of_direct_absorption_at_1_per_μm_eV": 0.49, "onset_above_band_gap_eV": 0.03, "onset_of_direct_absorption_at_10_per_μm_eV": 1.2, "direct_absorption_at_589_nm_per_μm": 57, "efficiency_of_an_ideal_solar_cell_0.5_μm_thick_by_direct_absorption_percent": 12.6}, "ground_state": {"method": "r²SCAN", "program": "dft", "energy_above_hull_meV_per_atom": 0, "magnetic_order": "none"}, "notes_on_the_results": {"notes": ["Every transition is moved down by 0.08 eV, which makes the least direct gap 0.46 eV, as in HSE06. That is also its band gap.", "The transition across r²SCAN's least direct gap, at X, is allowed: its Kane energy 2|p|²/m is 1.19 eV, as a mean over polarisations. That is summed over the 2 transitions within about 0.03 eV of the lowest.", "Up to 7 eV, the mean ε₂, smoothed, has peaks of 34 at 2.6 eV and 10 at 6.4 eV.", "Light of 589 nm lies above the direct gap, so the index there is the real part of a complex one, which we haven't tested and which can change fast with the wavelength. The index doesn't rise from 656 nm to 486, where it is 5.80 and 5.23, so it has no Abbe number.", "Sunlight (AM1.5G) offers 66.8 mA/cm² above the band gap of 0.46 eV, of which a film 500 nm thick on a mirror, with no reflection at its front, absorbs 65.8. With only the radiative loss of a perfect absorber with that gap, a film's efficiency would be 12.6%.", "Spin–orbit coupling, which is left out, narrows the least direct gap by 0.18 eV, and may move the onsets by as much. A solar cell's efficiency could be far from this one."]}, "run_times": {"this_property": ["HSE06 single point with band energies (3 atoms, 7×7×7 k-mesh, bands at 3 k-points): 15 s on 16 vCPUs (AMD EPYC).", "r²SCAN single point with independent-particle optics, 2 runs (3 atoms, 9×9×9 k-mesh): 5 s (1 k-point for the optics, 15 empty bands) and 11 s (21 empty bands) on 4 vCPUs (AMD EPYC).", "Together these used 5.1 vCPU-minutes."]}}